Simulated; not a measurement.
{"material": "amorphous SiO₂/largely crystalline HfO₂ with an oxide layer of 75% Sr and 25% Pr", "family": "dipole layers between amorphous silica and largely crystalline hafnia", "design": {"dopant": "Sr", "codopant": "Pr", "share": 25}, "added_cations_1e14_per_cm2": {"Pr": 1.81, "Sr": 5.44}, "method": "Learned potentials made this structure. NEP89 quenched the two films, and PET-MAD relaxed them, and then, with every mass set to 25 u, melted the middle of the stack at 5000 K, held it at 3200 K for 4.5 ps, cooled it to 1400 K in 9 ps and then to 100 K, and relaxed it. r²SCAN in our DFT code at 500 eV (PAW, Γ point, dipole correction) then relaxed it for up to 12 steps, towards 0.12 eV/Å. Atoms tagged 0 stayed where the potentials put them, and those tagged 2 moved as one body. The undoped stacks' and crystalline oxides' values were calculated beforehand in our DFT code, with the same PAW files. A threshold shift is the vacuum step of a blank, which is the same stack with a layer of HfO₂, less this stack's. The learned potential is poor for open 4f shells, so it melted La in place of Pr, and only the DFT relaxation tells the two apart. There Pr is trivalent, with its 4f electrons held in the core, so their levels are left out of the gap.", "check_against_measurements": "This method missed its check: for six elements, differences between mean shifts were 0.32 V off, where 0.25 was allowed and predicting no change gives 0.44. That supports a large change's direction, and not its size. The other quantities are unchecked. No measured shift was compared for Pr. Measured with Sr alone, in other stacks: the most negative of five caps of unknown dose (Kirsch et al., Applied Physics Letters, 2008), whose shifts were 0.25 to 0.6 V in size (Sivasubramani et al., VLSI Symposium 2007).", "limits": "There is no silicon channel, gate metal or fixed charge, and the layer was put at the interface by hand. The potentials have no explicit long-range electrostatics. PET-MAD's energies favour large dipoles more than r²SCAN's do, so it probably exaggerates differences between layers. The slab's free faces can set its gap. The melt's height is fixed by an assumed volume for each oxide, which the added thickness mostly repeats.", "note": "This is one small glass. Its step scatters from glass to glass by 0.6 to 1.2 V, depending on the layer, so only the mean of many is a prediction. A state's shares are as our DFT code divides it among the atoms, and another division would give other shares.", "caution": "Some of these results are doubtful; see the notes after them.", "zero_of_the_shifts": "The blank only adds HfO₂ to HfO₂, which should shift nothing, yet its vacuum step lies 0.26 ± 0.05 V from that of the stack with no layer, for an unknown cause. So the zero of these shifts is unsure by about that much, and those from the blank were mostly more negative than the measured ones.", "threshold_shift_of_all_cells_V": {"mean": -0.888, "standard_error": 0.077, "cells": 127, "mean_from_the_stack_with_no_layer": -0.621}, "r2SCAN": {"vacuum_step_hafnia_less_silica_eV": -1.668, "slab_gap_eV": 3.373, "highest_filled_state_shares": {"Si": 0.04, "O": 0.95, "Hf": 0.0, "Sr": 0.01, "Pr": 0.0}, "lowest_empty_state_shares": {"Si": 0.0, "O": 0.44, "Hf": 0.56, "Sr": 0.0, "Pr": 0.0}, "threshold_shift_V": 0.128, "largest_force_left_eV_per_angstrom": 0.291, "dopants": {"Pr": {"effective_coordination_number": 4.98, "oxygen_bond_angstrom": 2.354, "share_of_its_oxygens_on_Si": 0.5, "share_of_its_oxygens_on_Hf": 0.6}, "Sr": {"effective_coordination_number": 5.17, "oxygen_bond_angstrom": 2.536, "share_of_its_oxygens_on_Si": 0.62, "share_of_its_oxygens_on_Hf": 0.54}}, "Si_O_Si_bridges": 41, "oxygens_on_one_Si": 14, "O_O_bonds": 0}, "structure_from_the_learned_potentials": {"cell_angstrom": [10.5, 10.5, 30.0], "elements": "Si O Si O O O O Si Si Si O Si Si O O O O O Si O O O Si Si O O Si O O Si Si O Si O O O O O Si O O Si O O O O O Si Si O O O O Si Si O O O O O O Si Si O O O O Si O Si O O O Hf Hf O Hf Hf O Hf Hf O O O O O O O O O Hf Hf Hf O O O O O O O Hf Hf Hf Hf O O O O Hf O O O Hf O O Hf O O O O O Hf O O O O O Hf O O O O Hf O Hf Hf Hf Hf O O O O O Hf O O O O O O Sr Sr Sr Pr O O Sr O Sr Sr Pr", "tags": "11111001000011011001110101010110000100111000010100101100000111001011101122211121121121111122211112121112121211111212221211212212111211111211122111111111111111111", "positions_angstrom": [[5.996, 6.222, 9.667], [9.04, 9.336, 12.539], [0.913, 3.763, 10.804], [3.894, 1.115, 12.294], [7.217, 0.213, 10.076], [4.228, 0.771, 6.296], [3.615, 0.023, 8.65], [0.613, 6.706, 10.29], [8.544, 1.323, 6.412], [1.654, 8.799, 6.916], [7.317, 7.693, 6.393], [6.32, 3.353, 6.448], [9.89, 7.924, 12.73], [7.246, 2.879, 10.429], [10.498, 6.438, 8.837], [5.594, 4.653, 9.618], [9.907, 3.236, 11.146], [3.289, 8.769, 6.747], [4.272, 9.977, 7.265], [6.202, 6.694, 11.23], [1.591, 0.169, 15.576], [8.848, 6.914, 13.479], [1.027, 1.058, 6.127], [5.912, 3.066, 9.496], [3.034, 5.487, 8.313], [4.546, 2.438, 10.216], [7.544, 6.204, 7.036], [10.073, 7.543, 11.15], [8.376, 9.32, 8.276], [3.207, 1.857, 11.046], [8.374, 2.829, 11.645], [3.107, 3.1, 7.422], [0.102, 6.146, 7.257], [7.594, 2.522, 5.863], [7.888, 10.376, 5.996], [8.61, 1.307, 12.237], [9.104, 5.886, 6.729], [1.35, 9.315, 8.458], [0.234, 1.027, 16.02], [9.838, 0.134, 10.211], [0.901, 5.346, 11.161], [2.081, 4.222, 7.957], [1.308, 1.248, 7.733], [0.946, 4.78, 6.95], [2.177, 1.953, 5.349], [9.338, 0.26, 15.802], [8.712, 1.345, 8.056], [4.778, 6.713, 12.142], [7.343, 9.203, 6.996], [6.665, 4.953, 6.455], [7.714, 3.616, 12.862], [1.139, 9.95, 5.869], [4.399, 8.239, 12.51], [3.348, 6.46, 9.602], [8.544, 0.18, 9.18], [5.803, 9.532, 7.388], [6.145, 2.661, 7.926], [0.892, 7.412, 6.608], [7.179, 6.339, 8.614], [0.855, 7.96, 13.407], [1.276, 3.636, 9.237], [9.758, 0.18, 11.86], [2.012, 0.276, 8.844], [4.918, 3.121, 5.611], [0.406, 2.521, 15.478], [10.025, 1.533, 5.767], [2.082, 0.959, 10.287], [8.449, 6.512, 15.02], [4.745, 7.154, 9.141], [3.613, 2.255, 6.122], [2.074, 7.373, 10.001], [4.736, 5.764, 13.445], [2.087, 9.679, 22.802], [9.093, 8.008, 23.932], [0.354, 5.571, 22.324], [0.317, 6.465, 20.328], [9.184, 2.662, 21.743], [8.834, 9.153, 17.016], [9.103, 4.582, 22.83], [5.556, 4.519, 15.992], [5.515, 8.109, 20.206], [7.344, 6.763, 24.06], [2.235, 3.112, 11.566], [7.286, 1.114, 21.559], [5.591, 1.615, 23.507], [2.178, 4.713, 17.904], [7.408, 8.931, 20.504], [3.023, 8.386, 15.439], [4.161, 5.98, 16.239], [5.539, 10.145, 19.609], [3.834, 0.28, 23.339], [7.335, 0.279, 23.351], [5.591, 8.016, 23.926], [3.676, 8.986, 20.615], [3.884, 3.672, 21.262], [8.628, 4.282, 18.204], [0.375, 9.141, 20.562], [3.846, 9.202, 24.642], [5.518, 10.469, 14.903], [9.094, 1.612, 23.522], [0.321, 0.603, 19.57], [1.928, 9.077, 16.905], [3.682, 0.364, 19.559], [3.854, 5.574, 22.322], [3.72, 6.308, 20.327], [2.093, 1.616, 23.504], [7.103, 5.997, 20.304], [2.082, 7.109, 22.126], [3.73, 5.928, 18.258], [3.978, 1.168, 21.488], [9.17, 9.932, 18.931], [5.132, 7.56, 18.354], [2.118, 2.705, 21.696], [5.604, 4.588, 22.819], [4.104, 0.885, 17.594], [0.333, 0.278, 23.35], [5.584, 7.108, 22.12], [3.843, 6.761, 24.063], [5.409, 4.613, 18.054], [0.339, 9.198, 24.651], [7.926, 7.902, 15.724], [7.393, 0.448, 19.582], [7.333, 9.2, 24.651], [9.094, 1.783, 19.857], [2.103, 4.586, 22.821], [0.344, 6.757, 24.069], [7.411, 3.669, 21.273], [7.359, 5.572, 22.322], [0.372, 3.715, 21.238], [2.123, 1.791, 19.791], [2.062, 9.827, 18.852], [5.593, 9.68, 22.79], [5.775, 1.042, 16.458], [8.92, 7.448, 18.37], [7.036, 4.214, 19.22], [9.186, 8.049, 20.221], [5.601, 2.645, 21.721], [2.09, 8.011, 23.931], [0.68, 0.33, 12.551], [6.712, 2.792, 16.262], [0.37, 1.216, 21.579], [9.096, 7.104, 22.124], [9.087, 9.675, 22.805], [2.002, 7.942, 20.209], [7.131, 5.52, 15.15], [9.704, 5.707, 15.653], [7.084, 10.392, 17.459], [6.173, 2.291, 19.57], [4.312, 3.266, 15.168], [3.744, 5.891, 11.106], [2.413, 6.227, 14.454], [5.435, 8.099, 15.876], [2.504, 2.623, 16.877], [2.507, 9.838, 13.443], [0.169, 8.418, 16.632], [0.503, 1.114, 17.639], [6.343, 9.937, 12.044], [2.187, 7.367, 18.233], [5.19, 3.446, 12.827], [8.748, 3.394, 15.092], [10.466, 5.663, 17.956]]}, "structure_after_r2SCAN": {"cell_angstrom": [10.5, 10.5, 30.0], "elements": "Si O Si O O O O Si Si Si O Si Si O O O O O Si O O O Si Si O O Si O O Si Si O Si O O O O O Si O O Si O O O O O Si Si O O O O Si Si O O O O O O Si Si O O O O Si O Si O O O Hf Hf O Hf Hf O Hf Hf O O O O O O O O O Hf Hf Hf O O O O O O O Hf Hf Hf Hf O O O O Hf O O O Hf O O Hf O O O O O Hf O O O O O Hf O O O O Hf O Hf Hf Hf Hf O O O O O Hf O O O O O O Sr Sr Sr Pr O O Sr O Sr Sr Pr", "tags": "11111001000011011001110101010110000100111000010100101100000111001011101122211121121121111122211112121112121211111212221211212212111211111211122111111111111111111", "positions_angstrom": [[5.998, 6.204, 9.654], [9.012, 9.498, 12.423], [0.884, 3.82, 10.786], [3.855, 1.123, 12.194], [7.207, 0.228, 10.052], [4.228, 0.771, 6.296], [3.615, 0.023, 8.65], [0.633, 6.743, 10.264], [8.544, 1.323, 6.412], [1.654, 8.799, 6.916], [7.317, 7.693, 6.393], [6.32, 3.353, 6.448], [9.884, 8.112, 12.552], [7.137, 2.983, 10.464], [10.498, 6.438, 8.837], [5.485, 4.685, 9.472], [9.87, 3.285, 11.047], [3.289, 8.769, 6.747], [4.272, 9.977, 7.265], [6.304, 6.542, 11.217], [1.777, 0.852, 15.06], [8.848, 7.111, 13.297], [1.027, 1.058, 6.127], [5.844, 3.115, 9.467], [3.034, 5.487, 8.313], [4.482, 2.477, 10.151], [7.544, 6.204, 7.036], [10.1, 7.692, 11.008], [8.376, 9.32, 8.276], [3.162, 1.933, 10.99], [8.35, 2.974, 11.601], [3.107, 3.1, 7.422], [0.102, 6.146, 7.257], [7.594, 2.522, 5.863], [7.888, 10.376, 5.996], [8.47, 1.43, 12.144], [9.104, 5.886, 6.729], [1.35, 9.315, 8.458], [0.455, 1.659, 15.616], [9.842, 0.226, 10.182], [0.848, 5.398, 11.168], [2.081, 4.222, 7.957], [1.308, 1.248, 7.733], [0.946, 4.78, 6.95], [2.177, 1.953, 5.349], [9.494, 1.016, 15.428], [8.712, 1.345, 8.056], [4.97, 6.483, 12.249], [7.343, 9.203, 6.996], [6.665, 4.953, 6.455], [7.813, 3.802, 12.836], [1.139, 9.95, 5.869], [4.757, 7.982, 12.839], [3.388, 6.42, 9.658], [8.544, 0.18, 9.18], [5.803, 9.532, 7.388], [6.145, 2.661, 7.926], [0.892, 7.412, 6.608], [7.179, 6.339, 8.614], [0.834, 8.22, 13.241], [1.271, 3.658, 9.232], [9.685, 0.387, 11.811], [2.012, 0.276, 8.844], [4.918, 3.121, 5.611], [0.613, 3.228, 15.365], [10.025, 1.533, 5.767], [2.062, 0.951, 10.289], [8.569, 7.062, 14.91], [4.753, 7.175, 9.202], [3.613, 2.255, 6.122], [2.116, 7.36, 10.012], [5.108, 5.345, 13.414], [2.2, 10.283, 22.42], [9.206, 8.611, 23.55], [0.467, 6.175, 21.942], [0.441, 7.081, 19.979], [9.274, 3.264, 21.345], [9.017, 9.866, 16.613], [9.215, 5.185, 22.448], [5.542, 5.0, 15.496], [5.684, 8.658, 19.811], [7.456, 7.366, 23.678], [2.184, 3.146, 11.541], [7.414, 1.75, 21.179], [5.704, 2.219, 23.124], [2.205, 5.514, 17.271], [7.536, 9.536, 20.138], [3.108, 9.05, 15.251], [4.278, 6.544, 15.802], [5.68, 10.702, 19.222], [3.947, 0.884, 22.957], [7.448, 0.883, 22.969], [5.703, 8.62, 23.544], [3.862, 9.532, 20.296], [3.997, 4.279, 20.891], [8.652, 4.795, 17.856], [0.451, 9.749, 20.292], [3.958, 9.806, 24.26], [5.821, 11.208, 14.459], [9.206, 2.215, 23.14], [0.442, 1.155, 19.253], [2.148, 10.011, 16.675], [3.84, 0.894, 19.27], [3.966, 6.178, 21.94], [3.823, 6.87, 19.926], [2.205, 2.219, 23.122], [7.157, 6.624, 19.902], [2.195, 7.712, 21.744], [3.851, 6.604, 17.835], [4.085, 1.789, 21.127], [9.298, 10.548, 18.581], [5.275, 8.141, 17.943], [2.229, 3.318, 21.32], [5.717, 5.192, 22.437], [4.011, 1.067, 17.184], [0.445, 0.881, 22.967], [5.697, 7.711, 21.738], [3.956, 7.364, 23.681], [5.391, 5.163, 17.654], [0.452, 9.801, 24.269], [8.105, 8.57, 15.371], [7.504, 1.052, 19.162], [7.446, 9.804, 24.269], [9.236, 2.392, 19.464], [2.216, 5.189, 22.439], [0.457, 7.36, 23.687], [7.509, 4.295, 20.855], [7.471, 6.176, 21.94], [0.476, 4.338, 20.828], [2.254, 2.44, 19.39], [2.15, 10.411, 18.751], [5.705, 10.284, 22.408], [5.74, 1.691, 16.099], [9.128, 8.08, 17.983], [7.021, 4.819, 18.802], [9.306, 8.674, 19.844], [5.716, 3.257, 21.356], [2.202, 8.615, 23.549], [0.545, 0.674, 12.545], [6.822, 3.373, 15.96], [0.5, 1.846, 21.208], [9.209, 7.708, 21.742], [9.2, 10.279, 22.423], [2.13, 8.56, 19.849], [7.282, 6.112, 15.203], [9.924, 6.405, 15.526], [7.229, 11.116, 17.114], [6.202, 2.878, 19.193], [4.429, 3.293, 15.3], [3.79, 5.909, 11.198], [2.001, 6.746, 14.834], [5.513, 8.617, 15.429], [2.595, 3.228, 16.875], [2.386, 10.042, 13.2], [0.388, 9.288, 16.328], [0.842, 1.418, 17.234], [6.488, 9.832, 12.008], [2.363, 8.088, 17.879], [5.438, 2.881, 12.979], [8.879, 3.97, 15.012], [10.491, 6.15, 17.811]]}, "notes_on_the_results": {"known_limit": "Where our DFT code holds a lanthanide's 4f shell in the core, it uses pslibrary's PAW files with an added f projector. That projector was set by agreement with VASP, so a repeat in VASP isn't wholly independent. "}, "run_times": ["melt and quench of 2 cells with the learned potential PET-MAD, 64 runs (161 atoms): 2,069 to 5,123 s each on 4 vCPUs (AMD EPYC, Intel Xeon).", "r²SCAN relaxation in our DFT code, 127 runs (161 atoms): 134 to 1,292 s each on 16 vCPUs (AMD EPYC, Intel Xeon).", "HSE06 single point in our DFT code, 4 runs (161 atoms): 418 to 782 s each on 16 vCPUs (AMD EPYC, Intel Xeon)."]}